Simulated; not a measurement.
{"formula": "C18H15N3O", "space_group": "P2_1", "property": "electric field gradients and quadrupole couplings", "method": {"name": "r²SCAN+rVV10", "program": "dft", "known_error": "In our tests on 74 crystals, 83 quadrupole couplings of various elements lay typically 10% from the measured ones, and within 25% four times in five, though small ones can be far off."}, "notes": ["The gradients are for atoms at rest. Vzz is the tensor's principal value of largest size. A coupling is the size of eQVzz/h, for the isotope's tabulated quadrupole moment Q (Stone, IAEA, INDC(NDS)-0833, 2021). A site's number counts its element's sites in the structure's order.", "Our tests had no ²H, and no ¹⁴N in a molecule. Where water or a CH₃, NH₃ or NH₄ group turns, a measured coupling is an average, and can be far smaller.", "The remaining notes are on the crystal's structure and ground state.", "In a crystal of molecules, the gap in r²SCAN+rVV10 was typically 35 to 45% narrower than by G₀W₀ in our tests."], "caution": "Some of these results are doubtful; see the notes after them.", "structure": {"cell": {"a": 9.164, "b": 5.56, "c": 14.129, "beta": 104.61}, "sites": [["C", "2a", 0.018, 0, 0.4211], ["C", "2a", 0.0424, 0.0724, 0.1666], ["C", "2a", 0.0674, 0.6179, 0.3554], ["C", "2a", 0.0862, 0.0846, 0.6839], ["C", "2a", 0.1205, 0.825, 0.4083], ["C", "2a", 0.1357, 0.4675, 0.619], ["C", "2a", 0.1788, 0.028, 0.0107], ["C", "2a", 0.1882, 0.2596, 0.6714], ["C", "2a", 0.1911, 0.8501, 0.0823], ["C", "2a", 0.2473, 0.9948, 0.9346], ["C", "2a", 0.2743, 0.6415, 0.0772], ["C", "2a", 0.2868, 0.8566, 0.4538], ["C", "2a", 0.3277, 0.7838, 0.9274], ["C", "2a", 0.3405, 0.6082, 1.0009], ["C", "2a", 0.3971, 0.7447, 0.85], ["C", "2a", 0.4204, 0.9454, 0.3215], ["C", "2a", 0.4607, 0.7038, 0.7861], ["C", "2a", 0.4672, 0.1606, 0.289], ["H", "2a", -0.0067, 0.0398, 0.2279], ["H", "2a", 0.0469, 0.602, 0.8999], ["H", "2a", 0.0585, 0.161, 0.4628], ["H", "2a", 0.1269, 0.9212, 0.7237], ["H", "2a", 0.1158, 0.2308, 0.1813], ["H", "2a", 0.1168, 0.1921, 0.0138], ["H", "2a", 0.1469, 0.4809, 0.3465], ["H", "2a", 0.2148, 0.6043, 0.6092], ["H", "2a", 0.2376, 0.1338, 0.8796], ["H", "2a", 0.308, 0.2332, 0.7023], ["H", "2a", 0.2856, 0.507, 0.1342], ["H", "2a", 0.3068, 0.944, 0.525], ["H", "2a", 0.3445, 0.6835, 0.4621], ["H", "2a", 0.4032, 0.4454, 0.9969], ["H", "2a", 0.4252, 0.7598, 0.3002], ["O", "2a", 0.1268, 0.8616, 0.1582], ["N", "2a", 0.3607, 0.0095, 0.3954], ["N", "2a", 0.368, 0.2484, 0.4095], ["N", "2a", 0.432, 0.3418, 0.3455]], "relaxed_in": "r²SCAN+rVV10", "starting_structure": "a measured one from the Crystallography Open Database"}, "values": {"sites": {"C1": {"Vzz_1e21_V_per_m2": 3.05, "asymmetry": 0.05}, "C2": {"Vzz_1e21_V_per_m2": 4.58, "asymmetry": 0.14}, "C3": {"Vzz_1e21_V_per_m2": 3.14, "asymmetry": 0.08}, "C4": {"Vzz_1e21_V_per_m2": 3.04, "asymmetry": 0.11}, "C5": {"Vzz_1e21_V_per_m2": 2.31, "asymmetry": 0.72}, "C6": {"Vzz_1e21_V_per_m2": 2.95, "asymmetry": 0.13}, "C7": {"Vzz_1e21_V_per_m2": 2.01, "asymmetry": 0.23}, "C8": {"Vzz_1e21_V_per_m2": 3.07, "asymmetry": 0.14}, "C9": {"Vzz_1e21_V_per_m2": -3.55, "asymmetry": 0.02}, "C10": {"Vzz_1e21_V_per_m2": 2.91, "asymmetry": 0.13}, "C11": {"Vzz_1e21_V_per_m2": 2.22, "asymmetry": 0.31}, "C12": {"Vzz_1e21_V_per_m2": 3.83, "asymmetry": 0.33}, "C13": {"Vzz_1e21_V_per_m2": -1.6, "asymmetry": 0.64}, "C14": {"Vzz_1e21_V_per_m2": 3.05, "asymmetry": 0.2}, "C15": {"Vzz_1e21_V_per_m2": -2.35, "asymmetry": 0.25}, "C16": {"Vzz_1e21_V_per_m2": -2.47, "asymmetry": 0.08}, "C17": {"Vzz_1e21_V_per_m2": -1.67, "asymmetry": 0.24}, "C18": {"Vzz_1e21_V_per_m2": -0.91, "asymmetry": 0.08}, "H1": {"Vzz_1e21_V_per_m2": 2.76, "asymmetry": 0.09, "isotope": "2H", "quadrupole_coupling_size_MHz": 0.191, "highest_NQR_line_MHz": 0.147}, "H2": {"Vzz_1e21_V_per_m2": 2.69, "asymmetry": 0.08, "isotope": "2H", "quadrupole_coupling_size_MHz": 0.186, "highest_NQR_line_MHz": 0.144}, "H3": {"Vzz_1e21_V_per_m2": 2.82, "asymmetry": 0.06, "isotope": "2H", "quadrupole_coupling_size_MHz": 0.195, "highest_NQR_line_MHz": 0.149}, "H4": {"Vzz_1e21_V_per_m2": 2.87, "asymmetry": 0.06, "isotope": "2H", "quadrupole_coupling_size_MHz": 0.198, "highest_NQR_line_MHz": 0.152}, "H5": {"Vzz_1e21_V_per_m2": 2.69, "asymmetry": 0.08, "isotope": "2H", "quadrupole_coupling_size_MHz": 0.186, "highest_NQR_line_MHz": 0.143}, "H6": {"Vzz_1e21_V_per_m2": 2.91, "asymmetry": 0.09, "isotope": "2H", "quadrupole_coupling_size_MHz": 0.201, "highest_NQR_line_MHz": 0.155}, "H7": {"Vzz_1e21_V_per_m2": 2.85, "asymmetry": 0.07, "isotope": "2H", "quadrupole_coupling_size_MHz": 0.197, "highest_NQR_line_MHz": 0.151}, "H8": {"Vzz_1e21_V_per_m2": 2.92, "asymmetry": 0.06, "isotope": "2H", "quadrupole_coupling_size_MHz": 0.202, "highest_NQR_line_MHz": 0.154}, "H9": {"Vzz_1e21_V_per_m2": 2.86, "asymmetry": 0.07, "isotope": "2H", "quadrupole_coupling_size_MHz": 0.198, "highest_NQR_line_MHz": 0.151}, "H10": {"Vzz_1e21_V_per_m2": 2.9, "asymmetry": 0.06, "isotope": "2H", "quadrupole_coupling_size_MHz": 0.2, "highest_NQR_line_MHz": 0.153}, "H11": {"Vzz_1e21_V_per_m2": 2.89, "asymmetry": 0.06, "isotope": "2H", "quadrupole_coupling_size_MHz": 0.2, "highest_NQR_line_MHz": 0.153}, "H12": {"Vzz_1e21_V_per_m2": 2.68, "asymmetry": 0.07, "isotope": "2H", "quadrupole_coupling_size_MHz": 0.185, "highest_NQR_line_MHz": 0.142}, "H13": {"Vzz_1e21_V_per_m2": 2.65, "asymmetry": 0.06, "isotope": "2H", "quadrupole_coupling_size_MHz": 0.183, "highest_NQR_line_MHz": 0.14}, "H14": {"Vzz_1e21_V_per_m2": 2.88, "asymmetry": 0.05, "isotope": "2H", "quadrupole_coupling_size_MHz": 0.199, "highest_NQR_line_MHz": 0.152}, "H15": {"Vzz_1e21_V_per_m2": 2.79, "asymmetry": 0.08, "isotope": "2H", "quadrupole_coupling_size_MHz": 0.193, "highest_NQR_line_MHz": 0.149}, "O": {"Vzz_1e21_V_per_m2": 17.1, "asymmetry": 0.66, "isotope": "17O", "quadrupole_coupling_size_MHz": 10.6, "highest_NQR_line_MHz": 2.96}, "N1": {"Vzz_1e21_V_per_m2": -4.76, "asymmetry": 0.66, "Vzz_axis": "at 88° to its shortest bond (to C)", "isotope": "14N", "quadrupole_coupling_size_MHz": 2.35, "highest_NQR_line_MHz": 2.15}, "N2": {"Vzz_1e21_V_per_m2": -8.21, "asymmetry": 0.9, "Vzz_axis": "at 46° to its shortest bond (to N)", "isotope": "14N", "quadrupole_coupling_size_MHz": 4.06, "highest_NQR_line_MHz": 3.96}, "N3": {"Vzz_1e21_V_per_m2": -8.8, "asymmetry": 0.31, "Vzz_axis": "at 63° to its shortest bond (to N)", "isotope": "14N", "quadrupole_coupling_size_MHz": 4.35, "highest_NQR_line_MHz": 3.6}}}, "ground_state": {"method": "r²SCAN+rVV10", "program": "dft", "energy_above_hull_meV_per_atom": 279, "magnetic_order": "none"}, "notes_on_the_results": {"notes": ["By Löwdin's projections, N1's p orbital along the axis of Vzz holds 1.41 electrons, and the two across it 1.14 each on average; N2's p orbital along the axis of Vzz holds 1.46 electrons, and the two across it 1.08 each on average; N3's p orbital along the axis of Vzz holds 1.54 electrons, and the two across it 1.11 each on average. These counts move charge from anions to cations, so they compare only between sites with like neighbours, and to about 0.03 electron. In our tests such counts followed large changes of a gradient, but not always those of about 10%.", "Where the asymmetry is near 1, Vzz's sign and axis say little.", "The remaining notes are on the crystal's structure and ground state.", "Its volume ends 6% smaller than in the measured structure from which it began. The calculation leaves out thermal and zero-point expansion."]}, "run_times": {"this_property": ["r²SCAN+rVV10 single point with electric field gradients (74 atoms, 60 k-points): 38 s on 16 vCPUs (Intel Xeon).", "r²SCAN+rVV10 single point (74 atoms, 60 k-points): 86 s on 16 vCPUs (Intel Xeon).", "Together these used 33 vCPU-minutes."]}}